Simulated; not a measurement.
{"formula": "Hf5Ru4Ag", "space_group": "P4/mmm", "property": "Mössbauer parameters", "of": {"nucleus": "99Ru"}, "method": {"name": "r²SCAN", "program": "dft", "known_error": "In our tests its isomer shifts missed 11 measured ones by 0.06 mm/s on average, of a range of 1.9."}, "notes": ["The parameters are for atoms at rest. Velocities are for the γ ray of 89.4 keV. The coupling is eQVzz, for the excited level's tabulated quadrupole moment Q of +231 mb (Stone, IAEA, INDC(NDS)-0833, 2021). A site's number counts its element's sites in the structure's order.", "The isomer shift is against Ru metal, from the density at the nucleus by a straight line that is fitted to the measured shifts of 11 sites. Four of those are complex ions, which we calculated in salts of our own choice. We haven't compared this nucleus's calculated couplings with measured ones.", "Spin–orbit coupling is left out, which can move the gradients at and beside Hf. In our tests it moved some heavy elements' by next to nothing, and Bi's in Bi₂Se₃ by over half."], "caution": "Some of these results are doubtful; see the notes after them.", "values": {"sites": {"Ru1": {"isomer_shift_mm_per_s": -0.09, "quadrupole_coupling_mm_per_s": 0.02}, "Ru2": {"isomer_shift_mm_per_s": -0.04, "quadrupole_coupling_mm_per_s": -0.06, "Vzz_1e21_V_per_m2": -0.73, "asymmetry": 0, "Vzz_axis": "along c"}}, "mean_isomer_shift_mm_per_s": -0.06}, "structure": {"cell": {"a": 3.221, "c": 16.785}, "sites": [["Hf", "1a", 0, 0, 0], ["Hf", "2g", 0, 0, 0.193], ["Hf", "2g", 0, 0, 0.3868], ["Ru", "2h", 0.5, 0.5, 0.0966], ["Ru", "2h", 0.5, 0.5, 0.2912], ["Ag", "1d", 0.5, 0.5, 0.5]], "relaxed_in": "r²SCAN", "starting_structure": "a calculated one from the Alexandria database"}, "ground_state": {"method": "r²SCAN", "program": "dft", "energy_above_hull_meV_per_atom": 47, "magnetic_order": "none"}, "notes_on_the_results": {"notes": ["At Ru1, a coarser mesh of k-points changes the quadrupole coupling by 0.01 mm/s.", "So its gradient, in 10²¹ V/m², isn't given as a value: Vzz = +0.29 along c and η = 0.", "By Löwdin's projections, Ru1's d orbitals hold 7.42 electrons, and dxy + dx²−y² − (dxz + dyz)/2 − dz² is −0.02, with z along the axis of Vzz; Ru2's d orbitals hold 7.41 electrons, and dxy + dx²−y² − (dxz + dyz)/2 − dz² is −0.04, with z along the axis of Vzz. These counts move charge from anions to cations, so they compare only between sites with like neighbours, and to about 0.03 electron. A positive imbalance makes Vzz more positive, but uneven p orbitals, which aren't counted, often outweigh it."]}, "run_times": {"this_property": ["r²SCAN single point with electric field gradients, 2 runs (10 atoms): 9 s (1,176 k-points) and 19 s (2,352 k-points) on 16 vCPUs (AMD EPYC).", "r²SCAN single point (10 atoms, 484 k-points): 57 s on 4 vCPUs (Intel Xeon).", "Together these used 11 vCPU-minutes."]}}